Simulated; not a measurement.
{"formula": "La2NiB10", "space_group": "Pbam", "property": "plasma frequency and Fermi velocity", "method": {"name": "r²SCAN", "program": "The DFT code and BoltzTraP2 26.3.1", "known_error": "In our tests on 28 metals, its plasma frequencies missed the measured ones by 13% in the median and were mostly too high, most of all in the magnets Fe and FeSn, at 1.7 and 2.6 times the measured."}, "notes": ["BoltzTraP2 interpolated the bands from 360 irreducible k-points. The sums over the Fermi surface are at 300 K, without spin–orbit coupling. The plasma frequency is Drude's, unscreened. All electrons are taken to have one mean free path λ, which isn't calculated. Correlations that make electrons heavier are left out."], "structure": {"cell": {"a": 5.679, "b": 11.301, "c": 4.225}, "sites": [["La", "4g", 0.1903, 0.3633, 0], ["Ni", "2b", 0, 0, 0.5], ["B", "4h", 0.0349, 0.1873, 0.5], ["B", "4h", 0.1269, 0.5417, 0.5], ["B", "4h", 0.1571, 0.6973, 0.5], ["B", "8i", 0.2008, 0.1136, 0.2012]], "relaxed_in": "r²SCAN", "starting_structure": "a calculated one from the Alexandria database"}, "values": {"plasma_frequency_eV": 2.72, "rms_fermi_velocity_1e5_m_per_s": 4.03, "resistivity_times_mean_free_path_1e-16_ohm_m2": 29.4, "lowest_plasma_frequency_eV": 2.55, "highest_plasma_frequency_eV": 2.94, "resistivity_times_mean_free_path_along_best_axis_1e-16_ohm_m2": 25.6, "resistivity_times_mean_free_path_along_worst_axis_1e-16_ohm_m2": 33.2}, "ground_state": {"method": "r²SCAN", "program": "dft", "energy_above_hull_meV_per_atom": 0, "magnetic_order": "none"}, "notes_on_the_results": {"notes": ["The plasma frequency is 2.94 eV along a, 2.65 along c and 2.55 along b, with a root mean square of 2.72. On their own k-mesh, these sums have 0.18 states per eV and atom at the Fermi level.", "The resistivity times λ is 25.6 × 10⁻¹⁶ Ω m² along a, 30.5 along c and 33.2 along b, with a harmonic mean of 29.4."]}, "run_times": {"this_property": ["r²SCAN single point with band energies, 5 runs (26 atoms, 180 k-points): from 15 s (bands at 64 k-points) to 30 s (bands at 320 k-points) on 16 vCPUs (AMD EPYC), summing to 1.8 min.", "BoltzTraP2, band interpolation and Boltzmann transport, 3 runs (26 atoms): from 3 s (5 bands, 64 irreducible k-points) to 5 s (6 bands, 360 irreducible k-points) on 4 vCPUs (AMD EPYC), summing to 12 s.", "Together these used 30 vCPU-minutes."]}}